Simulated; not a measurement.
{"formula": "C10H18P2Pb", "space_group": "C2/c", "property": "spin–orbit splittings at the band edges", "method": {"name": "r²SCAN with spin–orbit coupling", "program": "dft", "known_error": "In our tests on 11 semiconductors with no atom heavier than tellurium, r²SCAN's split-off energies were typically 5% under the measured ones (in Carrier and Wei, arXiv:cond-mat/0403409), while its gaps are usually too narrow, and its spin splittings have had only one test against measurement (Sakano et al., arXiv:1205.3005)."}, "notes": ["The bands, and so the gap, were made self-consistent with spin–orbit coupling, with no atom moved.", "The crystal has an inversion, which with time reversal keeps every level twofold, so no band's spins are split.", "Coordinates of k are in the reciprocal axes of the conventional cell.", "The remaining notes are on the crystal's structure and ground state.", "In a crystal of molecules, the gap in r²SCAN+rVV10 was typically 35 to 45% narrower than by G₀W₀ in our tests.", "With spin–orbit coupling a gap in r²SCAN+rVV10 is usually too narrow, so it needn't be nearer the real one than the gap without."], "values": {"r²SCAN_gap_without_the_coupling_eV": 2.18, "r²SCAN_gap_with_the_coupling_eV": 2.01, "valence_top_at": "zone-boundary point k = (1, 0, 0)", "conduction_bottom_at": "zone-boundary point k = (1, 0, 0)", "valence_spin_splitting_meV": 0, "valence_spin_splitting_coefficient_α_eV_Å": 0, "conduction_spin_splitting_meV": 0, "conduction_spin_splitting_coefficient_α_eV_Å": 0}, "structure": {"cell": {"a": 19.523, "b": 5.924, "c": 10.453, "beta": 95.58}, "sites": [["Pb", "4e", 0, 0.1006, 0.25], ["C", "8f", 0.0581, 0.2816, 0.7948], ["C", "8f", 0.1321, 0.3001, 0.8502], ["C", "8f", 0.1418, 0.1881, 0.9827], ["C", "8f", 0.1518, 0.4493, 0.3661], ["C", "8f", 0.1798, 0.1902, 0.7602], ["P", "8f", 0.0209, 0.2983, 0.6306], ["H", "8f", 0.1084, 0.2673, 0.048], ["H", "8f", 0.1182, 0.3654, 0.4291], ["H", "8f", 0.1292, 0.0086, 0.977], ["H", "8f", 0.1469, 0.3644, 0.2728], ["H", "8f", 0.1693, 0.0098, 0.7494], ["H", "8f", 0.1733, 0.2676, 0.6647], ["H", "8f", 0.195, 0.206, 0.0247], ["H", "8f", 0.2051, 0.4311, 0.4081], ["H", "8f", 0.2336, 0.2111, 0.7979]], "relaxed_in": "r²SCAN+rVV10", "starting_structure": "a measured one from the Crystallography Open Database"}, "ground_state": {"method": "r²SCAN+rVV10", "program": "dft", "energy_above_hull_meV_per_atom": 129, "magnetic_order": "none"}, "notes_on_the_results": {"notes": ["Without the coupling, the valence edge at the zone-boundary point k = (1, 0, 0) has three levels within 347 meV. With it, the second pair of levels there lies 234 meV lower than the first, and the third 426 meV lower. The closest fit to one threefold level has a split-off energy of 197 meV. That doesn't count as a value, since levels so far apart may be unrelated, and fit by chance.", "Without the coupling, the conduction edge isn't a threefold level that lies clear of the other bands, so it gets no split-off energy.", "The remaining notes are on the crystal's structure and ground state.", "Its volume ends 5% smaller than in the measured structure from which it began. The calculation leaves out thermal and zero-point expansion."]}, "run_times": {"this_property": ["r²SCAN single point, 2 runs (62 atoms): 8 s (16 k-points) and 31 s (80 k-points) on 16 vCPUs (Intel Xeon).", "r²SCAN single point with band energies, 2 runs (62 atoms, 16 k-points): 10 s (bands at 13 k-points) and 27 s (bands at 53 k-points) on 16 vCPUs (Intel Xeon).", "r²SCAN+SOC single point with band energies (62 atoms, 16 k-points, with a search for the band edges over many further k-points): 31 s on 16 vCPUs (Intel Xeon).", "Together these used 29 vCPU-minutes."]}}